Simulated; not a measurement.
{"formula": "InB4O7", "space_group": "Pmn2_1", "property": "dielectric response", "method": {"name": "r²SCAN finite displacements for the vibrations and the Born charges, by forces and Berry phases, and HSE06 perturbation theory for the electronic permittivity, at 0 K, in its magnetic order", "program": "dft", "known_error": "In our tests of this method on magnetic insulators in which HSE06 gave a value, most of them with a U, the electronic permittivity was typically 5% from the measured one (12 crystals, whose mean errors reached 10%), and the static one typically 7% (15, many measured at room temperature, whose mean errors reached 21%)."}, "notes": ["Perturbation theory here doesn't take r²SCAN with spin, so the electronic permittivity is HSE06's, on the same structure.", "The indices and the reflectance, at normal incidence, hold well below the gap and above the vibrations, and the polarisability is by Clausius and Mossotti's relation. A single permittivity is a mean over directions, and the single index and the reflectance follow from the mean electronic permittivity. The principal indices are listed lowest first, and the birefringence is their spread.", "Tensors have x along a and y in the plane of a and b, and a Born tensor is that of the atom at its site's listed position, with a row for each direction of the field. An element's sites are numbered in the structure's order.", "The listed frequencies are harmonic, at Γ and transverse, with each degenerate set given once. Stability away from Γ wasn't calculated.", "The static permittivity is for a cell that keeps its shape, so it leaves out any part from a piezoelectric strain.", "The remaining notes are on the crystal's structure and ground state.", "r²SCAN can choose the wrong magnetic order, or give one to a crystal that really has none."], "caution": "Some of these results are doubtful; see the notes after them.", "values": {"static_permittivity": 15.5, "electronic_permittivity": 3.86, "ionic_permittivity": 11.6, "refractive_index": 1.96, "principal_refractive_indices": [1.946, 1.954, 1.992], "birefringence": 0.047, "reflectance_below_the_gap": 0.106, "electronic_polarisability_Å3_per_formula_unit": 11.8, "static_permittivity_tensor": [[12.6, 0, 0], [0, 19.4, 0], [0, 0, 14.5]], "electronic_permittivity_tensor": [[3.79, 0, 0], [0, 3.97, 0], [0, 0, 3.82]], "born_charges_e": [{"site": "In", "mean": 3.22, "tensor": [[3.15, 0, 0], [0, 3.41, 0.3], [0, 0.3, 3.09]]}, {"site": "B1", "mean": 2.66, "tensor": [[2.45, 0.16, -0.03], [-0.06, 2.86, 0.19], [0.08, 0.1, 2.67]]}, {"site": "B2", "mean": 2.59, "tensor": [[3.09, -0.18, -0.05], [-0.12, 2.19, 0.05], [-0.13, 0.08, 2.49]]}, {"site": "O1", "mean": -1.9, "tensor": [[-2.41, 0, 0], [0, -1.74, 0.37], [0, 0.39, -1.57]]}, {"site": "O2", "mean": -1.97, "tensor": [[-2.03, -0.04, -0.31], [-0.11, -1.67, -0.46], [-0.22, -0.42, -2.2]]}, {"site": "O3", "mean": -2.04, "tensor": [[-2.16, 0.32, -0.34], [0.33, -2.37, -0.34], [-0.36, -0.26, -1.59]]}, {"site": "O4", "mean": -1.9, "tensor": [[-1.72, -0.39, 0.33], [-0.41, -1.84, -0.14], [0.31, -0.12, -2.13]]}], "infrared_active_frequencies_cm-1": [63, 76, 117, 133, 138, 153, 245, 250, 267, 287, 301, 306, 357, 429, 434, 456, 492, 496, 503, 553, 563, 608, 619, 622, 623, 642, 657, 718, 726, 739, 787, 800, 800, 813, 817, 873, 879, 883, 911, 942, 954, 968, 994, 1011, 1022, 1034, 1081, 1087, 1091, 1148, 1184, 1313], "permittivity_that_each_adds": [1.37, 2.58, 1.58, 2.01, 1.21, 0.02, 0.02, 0.03, 0.0, 0.0, 0.02, 0.0, 0.03, 0.0, 0.02, 0.0, 0.0, 0.02, 0.0, 0.05, 0.0, 0.01, 0.04, 0.09, 0.01, 0.09, 0.06, 0.0, 0.18, 0.53, 0.09, 0.23, 0.02, 0.08, 0.05, 0.0, 0.07, 0.17, 0.02, 0.08, 0.04, 0.13, 0.11, 0.02, 0.14, 0.08, 0.02, 0.0, 0.07, 0.08, 0.16, 0.0], "other_optical_frequencies_cm-1": [129, 176, 254, 326, 402, 484, 526, 605, 639, 731, 742, 806, 933, 1018, 1032, 1073, 1133], "highest_polar_longitudinal_frequency_cm-1": 1320}, "structure": {"cell": {"a": 10.82, "b": 4.431, "c": 4.216}, "sites": [["In", "2a", 0, 0.1582, 0], ["B", "4b", 0.122, 0.6712, 0.4372], ["B", "4b", 0.2487, 0.825, 0.9085], ["O", "2a", 0, 0.767, 0.3272], ["O", "4b", 0.1364, 0.7303, 0.7692], ["O", "4b", 0.1426, 0.357, 0.3552], ["O", "4b", 0.2199, 0.8688, 0.2636]], "relaxed_in": "r²SCAN", "starting_structure": "a calculated one from the Alexandria database"}, "ground_state": {"method": "r²SCAN", "program": "dft", "energy_above_hull_meV_per_atom": 76, "magnetic_order": "antiferromagnetic"}, "notes_on_the_results": {"notes": ["Of the 11.6 that the ions add to the mean permittivity, 2.58 comes from the vibration at 76 cm⁻¹ (kinetic energy 84% In and 12% O), 2.01 from that at 133 cm⁻¹ (56% In and 34% O) and 1.58 from that at 117 cm⁻¹ (68% In and 24% O). The lowest vibration that adds 0.1 or more is at 63 cm⁻¹ (94% In), and adds 1.37. The polar vibrations' mean frequency, weighted by what each adds and taken over inverse squares, is 103 cm⁻¹.", "The lowest optical vibration's kinetic energy is 94% In, and the highest one's 66% B and 34% O.", "Where the gap without exact exchange is narrow or closed, as it is here, HSE06's electronic permittivity can be far off.", "For comparison, the crystal was relaxed again and calculated wholly in PBEsol. Its volume there is 0.3% smaller. Its gap on the k-mesh is then 0.48 eV. That gives a mean electronic permittivity of 11.15 and a static one of 23.3, with the lowest vibration at 63 cm⁻¹. That relaxation, and any run in PBEsol with phonons or Berry phases, count in this record's times, but not in its values.", "The remaining notes are on the crystal's structure and ground state.", "Where a spin is spread over several atoms, as here, the gap in r²SCAN was typically about half of HSE06's in our tests."]}, "run_times": {"this_property": ["r²SCAN finite-difference Γ-point phonons with their ground state (48 atoms, 60 k-points, spin-polarised): 21 min on 16 vCPUs (Intel Xeon).", "r²SCAN single point with Berry-phase polarisation, 39 runs (48 atoms, 180 k-points, spin-polarised): 58 s to 5.0 min each on 16 vCPUs, summing to 1.9 h.", "HSE06 single point (48 atoms, 24 k-points, spin-polarised): 61 s on 16 vCPUs (AMD EPYC).", "HSE06 DFPT permittivity and Born charges with their ground state (48 atoms, 24 k-points, further k-points of its own for the field's response, spin-polarised): 23 min on 32 vCPUs (Intel Xeon).", "PBEsol single point, 2 runs (48 atoms, spin-polarised): 13 s (36 k-points) and 30 s (108 k-points) on 16 vCPUs (Intel Xeon).", "PBEsol relaxation (48 atoms, 60 k-points, spin-polarised, 6 steps): 18 s on 16 vCPUs (AMD EPYC).", "PBEsol single point with band energies, 2 runs (48 atoms, 108 k-points, spin-polarised): 54 s (bands at 78 k-points) and 1.9 min (bands at 86 k-points) on 16 vCPUs.", "PBEsol DFPT Γ-point phonons, permittivity and Born charges with their ground state (48 atoms, 108 k-points, further k-points of its own for the field's response, spin-polarised): 22 min on 16 vCPUs (Intel Xeon).", "Together these used 56 vCPU-hours."]}}